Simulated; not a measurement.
{"formula": "La3SbN", "space_group": "Cmmm", "property": "magnetic ground state among collinear orders", "method": {"name": "r²SCAN+rVV10", "program": "dft", "known_error": "On metals with no moment on V to Ni or in an f shell in our tests, it told rightly whether a magnet has a net moment or is an antiferromagnet in 4 of 7, gave moments to 7 of 18 that have no magnetic order, and made weak magnets' moments several times too large. Its competing phases and elements may have used any of our builds. Put on one zero, their energies agreed within 0.13 meV per atom in nine of ten, but about one magnetic run in fifty ended in another state."}, "notes": ["The moments are spins alone, and a site's is that within a sphere whose radius is about 0.4 of its atom's shortest bond.", "A label such as La2 counts that element's sites, in the structure's order.", "The values leave out spin–orbit coupling."], "caution": "Some of these results are doubtful; see the notes after them.", "structure": {"cell": {"a": 6.96, "b": 15.076, "c": 4.972}, "sites": [["La", "4e", 0.25, 0.25, 0], ["La", "4g", 0.252, 0, 0], ["La", "4j", 0, 0.1384, 0.5], ["Sb", "4j", 0, 0.3639, 0.5], ["N", "4i", 0, 0.1126, 0]], "relaxed_in": "r²SCAN+rVV10", "starting_structure": "a calculated one from the Alexandria database"}, "values": {"magnetic_order": "antiferromagnetic", "kind_of_order_is_decided_in_this_method": true, "net_moment_μB_per_formula_unit": 0.0, "site_moments_μB": {"La2": [0.04, -0.04], "La3": [0.07, -0.07]}, "list_of_orders": [{"order": "the ground state's order", "energy_meV_per_magnetic_atom": -5.2}, {"order": "parallel spins", "energy_meV_per_magnetic_atom": 0}, {"order": "no moments", "energy_meV_per_magnetic_atom": 4.5}]}, "ground_state": {"method": "r²SCAN+rVV10", "program": "dft", "energy_above_hull_meV_per_atom": 45}, "notes_on_the_results": {"notes": ["By their coarse meshes of k-points, the list's energies can be several meV off.", "Another structure of this formula, one from OQMD in space group P6_3/mmc, lies 25 meV per atom below the crystal.", "Spins are opposed in all of the La2–La2 pairs at 3.45 Å and in none at 3.51 Å. The pairs that N bridges at over 140° are La–N–La at 4.97 Å (162°), all parallel. Only some starts reach its moments, and DFT often gives such a metal moments that the real one lacks, so this one's may not be real.", "This is the lowest state found from seven collinear starts. The list's distances and energies, per magnetic atom, are from rougher runs with fewer k-points, on the structure relaxed from parallel spins. With the two compared states relaxed and with the full k-points, this state lies 5.4 meV per magnetic atom below parallel spins. Most of the moment lies outside the spheres of the atoms that count as magnetic, so these energies aren't couplings between those atoms' spins. The atoms that count as magnetic here are 2/3 of the La."]}}